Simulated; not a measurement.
{"material": "amorphous Hf₅₇Ta₄₃ oxide", "family": "amorphous high-κ oxides", "design": {"base": "Hf", "second": "Ta", "second_percent": 43, "third": null, "third_percent": 0, "fourth": null, "fourth_percent": 0, "nitrogen": 0}, "nominal_atomic_percent": {"Hf": 17.73, "O": 68.9, "Ta": 13.37}, "method": "One cell of this glass, which learned potentials quenched from the melt and DFT then relaxed. One cell's values scatter about the glass's. Springs kept the hot anions from pairing. So fast a quench leaves more disorder than a real glass has, and the composition may really crystallise or unmix. VASP then calculated the cells in r²SCAN+rVV10 at one k-point, without spin. A cell counts as relaxed if no force is over 0.15 eV/Å. A learned potential proposes how the ions follow a strain or a field, and directions in which it slides are pinned. That can leave one cell's modulus a fifth too high. The moduli are Voigt's averages, an upper bound. Neighbours are counted within 1.32 times the cation's usual distance to its three nearest anions, and their means are over the cations. The mean bond length averages each kind of bond's median. The formation energy is from the elements' crystals and molecules, whose runs had their own cutoff and k-meshes, with no correction. The electrons' responses are plain r²SCAN's. The spectrum is of independent electrons on a finer mesh, with the empty bands raised by HSE06's shift. Tauc's line is fitted where α is 30,000 to 200,000 per cm, and no gap is given where it ends well below the cells' lowest transitions. The index is at 633 nm, from ε∞ in a finite field, with that spectrum's dispersion.", "check_against_measurements": {"summary": "Against measurements on dense films and bulk glasses of oxides and oxynitrides, this method's mean error, and its root-mean-square error in a change, were: density 1% low and 5% (45 cases); Young's modulus 18% low and 21% (29 cases); index 1% high and 3% (34 cases); dielectric constant κ 3% low and 37% (76 cases); Tauc gap 13% low and 23% (31 cases, and 1 with no value). Over amorphous materials of all sorts, they were 1% high and 2% for 50 bond lengths, and 1% high and 13% for 53 coordination numbers. No formation energy or thermal conductivity was compared.", "properties": {"density": {"bar": "met", "least_change_taken_as_resolved": "12%"}, "Young's modulus": {"bar": "missed, with an error in a change of 21% (23% among films), against a bar of 11% and 64% for predicting no change", "least_change_taken_as_resolved": "26%"}, "refractive index": {"bar": "missed, with an error in a change of 4.1% among films, against a bar of 3.5% and 19% for predicting no change", "least_change_taken_as_resolved": "7%"}, "dielectric constant κ": {"bar": "missed, with an error in a change of 37% (45% among films), against a bar of 15% and 90% for predicting no change", "least_change_taken_as_resolved": "57%"}, "Tauc gap": {"bar": "missed, with an error in a change of 23%, against a bar of 9% and 39% for predicting no change", "least_change_taken_as_resolved": "26%"}, "mean bond length": {"bar": "missed, with an error in a change of 2.7% among films, against a bar of 2% and 22% for predicting no change", "least_change_taken_as_resolved": "4%"}, "mean coordination number": {"bar": "missed, with an error in a change of 13% (15% among films), against a bar of 10% and 69% for predicting no change", "least_change_taken_as_resolved": "17%"}}}, "atoms_in_the_cell": {"Hf": 18, "O": 71, "Ta": 14}, "density_g_per_cm3": 8.062, "youngs_modulus_gpa": 101.36, "mean_coordination": 5.844, "mean_bond_length_angstrom": 2.032, "formation_energy_ev_per_atom": -3.38, "static_dielectric_constant": 16.165, "refractive_index": 2.031, "tauc_gap_ev": 5.082, "bulk_modulus_gpa": 80.308, "shear_modulus_gpa": 39.298, "electronic_dielectric_constant": 3.987, "hse06_gap_between_levels_at_gamma_ev": 5.153, "failures": [], "structure_from_the_learned_potential": {"cubic_cell_side_angstrom": 11.267, "positions_angstrom": {"Hf": [[10.101, 1.935, 2.462], [6.519, 0.351, 3.173], [5.716, 6.814, 9.886], [3.902, 9.278, 3.233], [3.111, 5.328, 4.677], [2.11, 10.403, 7.972], [1.055, 10.938, 1.174], [6.91, 8.226, 2.177], [3.265, 6.861, 7.678], [4.157, 9.53, 11.131], [4.992, 3.295, 2.039], [2.954, 2.068, 6.778], [5.914, 7.211, 5.711], [1.46, 2.505, 9.7], [10.111, 10.802, 7.844], [5.554, 11.177, 6.353], [7.047, 9.257, 8.281], [4.975, 3.744, 9.492]], "O": [[10.195, 5.454, 6.02], [6.421, 4.996, 9.812], [4.896, 2.904, 11.24], [3.646, 0.065, 7.06], [5.516, 7.887, 3.673], [7.65, 0.299, 11.036], [6.5, 11.105, 8.07], [0.445, 9.112, 2.315], [10.194, 0.56, 9.593], [8.85, 9.698, 9.299], [3.725, 3.906, 5.975], [2.169, 1.209, 5.098], [10.004, 10.966, 4.693], [5.723, 2.283, 3.755], [7.939, 7.436, 5.258], [1.829, 6.877, 9.344], [7.305, 0.21, 5.24], [8.293, 1.293, 3.257], [2.936, 10.106, 1.545], [3.911, 5.61, 9.451], [5.659, 9.012, 9.765], [2.073, 4.058, 10.884], [1.572, 1.154, 8.187], [10.976, 6.441, 3.314], [7.699, 9.771, 3.285], [2.261, 9.872, 4.316], [1.805, 5.764, 6.647], [1.135, 3.173, 6.259], [3.122, 2.587, 2.133], [7.685, 7.353, 9.169], [8.314, 6.889, 2.721], [6.509, 4.632, 1.708], [8.74, 9.629, 6.831], [6.109, 9.149, 6.411], [7.529, 2.97, 5.622], [8.683, 9.005, 0.608], [5.112, 1.99, 6.408], [11.223, 9.802, 11.119], [4.147, 7.434, 11.163], [0.63, 0.63, 2.909], [4.62, 0.117, 10.492], [3.685, 5.079, 1.199], [4.956, 10.727, 4.224], [0.239, 3.036, 1.559], [10.13, 0.37, 1.169], [9.048, 5.814, 0.345], [1.159, 5.744, 1.129], [6.247, 2.23, 9.229], [9.467, 1.19, 6.941], [3.217, 2.972, 8.653], [1.74, 4.642, 3.467], [10.158, 8.32, 4.665], [2.841, 8.676, 7.388], [10.479, 7.401, 10.11], [6.817, 7.248, 0.387], [8.911, 3.228, 1.461], [4.714, 4.557, 3.769], [5.403, 9.606, 1.649], [6.204, 5.22, 5.878], [2.48, 9.707, 9.913], [1.756, 7.834, 0.446], [0.217, 3.931, 8.72], [1.465, 1.131, 11.138], [5.325, 7.089, 7.82], [10.289, 2.388, 4.426], [2.69, 7.416, 3.221], [0.3, 9.407, 8.508], [3.896, 6.891, 5.661], [8.794, 4.738, 3.741], [0.54, 10.709, 6.513], [5.956, 1.385, 1.506]], "Ta": [[9.429, 6.386, 4.47], [9.371, 10.773, 10.92], [2.717, 6.049, 11.133], [1.003, 11.156, 4.67], [0.801, 8.393, 10.032], [1.835, 3.882, 1.718], [8.819, 9.529, 4.919], [8.292, 4.913, 1.867], [8.784, 1.639, 5.259], [5.668, 3.506, 5.293], [8.686, 7.448, 10.766], [6.013, 1.235, 10.79], [0.363, 4.593, 6.991], [1.031, 7.392, 2.34]]}}, "structure_relaxed_by_dft": {"cubic_cell_side_angstrom": 11.233, "positions_angstrom": {"Hf": [[10.075, 1.921, 2.468], [6.49, 0.357, 3.149], [5.703, 6.789, 9.847], [3.898, 9.251, 3.237], [3.049, 5.33, 4.668], [2.109, 10.384, 7.963], [1.057, 10.886, 1.186], [6.901, 8.214, 2.136], [3.251, 6.823, 7.652], [4.169, 9.515, 11.1], [4.962, 3.286, 2.016], [2.94, 2.083, 6.76], [5.884, 7.207, 5.674], [1.448, 2.482, 9.677], [10.079, 10.783, 7.832], [5.534, 11.161, 6.34], [7.028, 9.217, 8.246], [5.017, 3.723, 9.386]], "O": [[10.137, 5.454, 6.001], [6.439, 4.983, 9.784], [4.907, 2.928, 11.161], [3.639, 0.075, 7.055], [5.503, 7.877, 3.653], [7.625, 0.29, 11.05], [6.472, 11.066, 8.064], [0.458, 9.084, 2.347], [10.171, 0.558, 9.59], [8.816, 9.66, 9.293], [3.727, 3.94, 6.006], [2.173, 1.191, 5.089], [9.967, 10.953, 4.679], [5.703, 2.279, 3.739], [7.909, 7.462, 5.25], [1.831, 6.831, 9.322], [7.29, 0.204, 5.223], [8.269, 1.289, 3.244], [2.941, 10.055, 1.551], [3.924, 5.586, 9.404], [5.663, 8.981, 9.761], [2.064, 4.048, 10.842], [1.542, 1.159, 8.141], [10.92, 6.406, 3.296], [7.672, 9.756, 3.263], [2.279, 9.816, 4.339], [1.782, 5.757, 6.615], [1.15, 3.188, 6.213], [3.101, 2.55, 2.099], [7.664, 7.32, 9.111], [8.274, 6.87, 2.721], [6.474, 4.628, 1.716], [8.714, 9.615, 6.827], [6.09, 9.139, 6.372], [7.49, 2.959, 5.609], [8.644, 8.965, 0.625], [5.087, 1.995, 6.394], [11.185, 9.751, 11.101], [4.133, 7.413, 11.134], [0.643, 0.637, 2.911], [4.589, 0.132, 10.442], [3.677, 5.053, 1.208], [4.941, 10.703, 4.217], [0.225, 2.999, 1.496], [10.119, 0.341, 1.197], [9.055, 5.803, 0.348], [1.144, 5.724, 1.109], [6.282, 2.212, 9.17], [9.445, 1.214, 6.94], [3.213, 2.937, 8.651], [1.702, 4.624, 3.434], [10.127, 8.31, 4.644], [2.827, 8.645, 7.391], [10.453, 7.368, 10.037], [6.807, 7.207, 0.372], [8.879, 3.206, 1.45], [4.645, 4.532, 3.759], [5.412, 9.606, 1.639], [6.205, 5.228, 5.837], [2.477, 9.667, 9.896], [1.748, 7.81, 0.457], [0.214, 3.894, 8.692], [1.483, 1.085, 11.093], [5.319, 7.097, 7.786], [10.263, 2.415, 4.422], [2.68, 7.351, 3.25], [0.292, 9.405, 8.502], [3.88, 6.877, 5.637], [8.757, 4.714, 3.732], [0.536, 10.67, 6.498], [5.918, 1.397, 1.493]], "Ta": [[9.383, 6.378, 4.458], [9.341, 10.727, 10.913], [2.713, 6.022, 11.093], [1.001, 11.103, 4.661], [0.81, 8.367, 10.007], [1.817, 3.853, 1.693], [8.765, 9.507, 4.906], [8.266, 4.894, 1.858], [8.759, 1.64, 5.252], [5.631, 3.513, 5.267], [8.667, 7.421, 10.712], [6.001, 1.238, 10.742], [0.334, 4.579, 6.974], [1.031, 7.35, 2.346]]}}, "run_times": ["melt and quench on the learned potential PET-MAD-S 1.6, 6 runs (96 to 103 atoms): 4,277 to 9,391 s each on 4 vCPUs (AMD EPYC, Intel Xeon).", "r²SCAN+rVV10 relaxation in VASP, 6 runs (96 to 103 atoms): 281 to 1,161 s each on 16 vCPUs (AMD EPYC, Intel Xeon).", "r²SCAN response to a field in VASP, 4 runs (96 to 103 atoms): 1,291 to 2,095 s each on 16 vCPUs (AMD EPYC, Intel Xeon).", "r²SCAN+rVV10 force constants in VASP, 4 runs (96 to 103 atoms): 570 to 940 s each on 16 vCPUs (AMD EPYC, Intel Xeon).", "r²SCAN+rVV10 elastic constants in VASP, 6 runs (96 to 103 atoms): 937 to 2,119 s each on 16 vCPUs (AMD EPYC, Intel Xeon).", "HSE06 levels in VASP, 4 runs (96 to 103 atoms): 231 to 431 s each on 16 vCPUs (AMD EPYC, Intel Xeon).", "r²SCAN optical spectrum in VASP, 4 runs (96 to 103 atoms): 669 to 1,282 s each on 16 vCPUs (AMD EPYC, Intel Xeon)."]}